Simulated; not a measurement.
{"formula": "Zr3Fe4As4", "space_group": "Pm", "property": "electric field gradients and quadrupole couplings", "method": {"name": "r²SCAN", "program": "dft", "known_error": "In our tests on 74 crystals, none a known magnet or with a U, 83 quadrupole couplings lay typically 10% from the measured ones, but small ones can be far off, and in four salts with nearly degenerate d orbitals Fe's Mössbauer splittings were mostly 1.6 to 3 times too large."}, "notes": ["The gradients are for atoms at rest. Vzz is the tensor's principal value of largest size. A coupling is the size of eQVzz/h, for the isotope's tabulated quadrupole moment Q (Stone, IAEA, INDC(NDS)-0833, 2021). A site's number counts its element's sites in the structure's order.", "The gradients are those of the magnetic state, whose order, uneven filling of the orbitals or slight distortion can give a site a gradient or an asymmetry that the structure's symmetry forbids. Where it makes a site's atoms differ, the largest is given. An NQR line leaves out the hyperfine field of that order, which would split it.", "The remaining notes are on the crystal's structure and ground state.", "r²SCAN puts the magnetic metals Cr, Fe and Co too low in energy beside many of their compounds, so one that has been made can seem unstable, most of all where that element is among its competing phases.", "r²SCAN can give a metal moments that are too large, or that the real one lacks, and can choose the wrong order."], "caution": "Some of these results are doubtful; see the notes after them.", "structure": {"cell": {"a": 6.549, "b": 3.722, "c": 7.633, "beta": 89.94}, "sites": [["Zr", "1a", 0, 0, 0], ["Zr", "1a", 0.4917, 0, 0.8404], ["Zr", "1b", 0.5833, 0.5, 0.4938], ["Fe", "1a", 0.4387, 0, 0.2258], ["Fe", "1a", 0.9173, 0, 0.6165], ["Fe", "1b", 0.1756, 0.5, 0.717], ["Fe", "1b", 0.6698, 0.5, 0.1235], ["As", "1a", 0.2749, 0, 0.5184], ["As", "1a", 0.8136, 0, 0.3076], ["As", "1b", 0.2941, 0.5, 0.0512], ["As", "1b", 0.7977, 0.5, 0.8076]], "relaxed_in": "r²SCAN", "starting_structure": "a calculated one from the Open Quantum Materials Database"}, "values": {"sites": {"Zr1": {"Vzz_1e21_V_per_m2": -2.98, "asymmetry": 0.37, "isotope": "91Zr", "quadrupole_coupling_size_MHz": 12.7, "highest_NQR_line_MHz": 3.7}, "Zr2": {"Vzz_1e21_V_per_m2": -3.54, "asymmetry": 0.57, "isotope": "91Zr", "quadrupole_coupling_size_MHz": 15.1, "highest_NQR_line_MHz": 4.28}, "Zr3": {"Vzz_1e21_V_per_m2": -5.12, "asymmetry": 0.78, "isotope": "91Zr", "quadrupole_coupling_size_MHz": 21.8, "highest_NQR_line_MHz": 5.98}, "Fe1": {"Vzz_1e21_V_per_m2": -2.17, "asymmetry": 0.22}, "Fe2": {"Vzz_1e21_V_per_m2": -2.36, "asymmetry": 0.35}, "Fe3": {"Vzz_1e21_V_per_m2": -2.21, "asymmetry": 0.99}, "Fe4": {"Vzz_1e21_V_per_m2": -1.99, "asymmetry": 0.89}, "As1": {"Vzz_1e21_V_per_m2": 1.78, "asymmetry": 0.26, "Vzz_axis": "at 69° to its shortest bond (to Fe)", "isotope": "75As", "quadrupole_coupling_size_MHz": 13.4, "highest_NQR_line_MHz": 6.76}, "As2": {"Vzz_1e21_V_per_m2": -10.5, "asymmetry": 0.89, "Vzz_axis": "towards a neighbouring Zr", "isotope": "75As", "quadrupole_coupling_size_MHz": 78.7, "highest_NQR_line_MHz": 44.2}, "As3": {"Vzz_1e21_V_per_m2": 8.86, "asymmetry": 0.07, "Vzz_axis": "towards a neighbouring Fe", "isotope": "75As", "quadrupole_coupling_size_MHz": 66.6, "highest_NQR_line_MHz": 33.3}, "As4": {"Vzz_1e21_V_per_m2": 6.34, "asymmetry": 0.11, "Vzz_axis": "at 49° to its shortest bond (to Fe)", "isotope": "75As", "quadrupole_coupling_size_MHz": 47.7, "highest_NQR_line_MHz": 23.9}}}, "ground_state": {"method": "r²SCAN", "program": "dft", "energy_above_hull_meV_per_atom": 104, "magnetic_order": "antiferromagnetic"}, "notes_on_the_results": {"notes": ["By Löwdin's projections, As2's p orbital along the axis of Vzz holds 1.36 electrons, and the two across it 1.27 each on average; As3's p orbital along the axis of Vzz holds 1.29 electrons, and the two across it 1.34 each on average; As4's p orbital along the axis of Vzz holds 1.33 electrons, and the two across it 1.33 each on average. These counts move charge from anions to cations, so they compare only between sites with like neighbours, and to about 0.03 electron. In our tests an imbalance of under 0.2 electron followed the gradient poorly.", "At Zr1, Zr2, Zr3, Fe1, Fe2, Fe3 and Fe4, a coarser mesh of k-points may change the gradient by up to a quarter, or by 0.04 × 10²¹ V/m² where it is small.", "Where the asymmetry is near 1, Vzz's sign and axis say little."]}, "run_times": {"this_property": ["r²SCAN single point with electric field gradients, 2 runs (22 atoms, spin-polarised): 2.6 min (240 k-points) and 6.6 min (504 k-points) on 16 vCPUs (AMD EPYC).", "r²SCAN single point (22 atoms, 240 k-points, spin-polarised): 4.8 min on 16 vCPUs (AMD EPYC).", "Together these used 3.7 vCPU-hours."]}}